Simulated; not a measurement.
{"material": "amorphous Si₀.₉Hf₀.₁O₂ on GaP", "family": "amorphous insulators on silicon, germanium and other cubic channels", "design": {"channel": "GaP", "host": "Si", "guest": "Hf", "share": 0.1, "nitrogen": 0}, "what": "one periodic stack of amorphous Si₀.₉Hf₀.₁O₂ and GaP(001), with two interfaces", "formula": "Ga48Hf4O100P40Si40", "method": "A stack is periodic, with two abrupt interfaces on GaP(001), and has no native oxide, interlayer, hydrogen or fixed charge. Both of the channel's faces end in Ga. The insulator has just enough extra anions to take the electrons of the faces' cut bonds. The insulator was melted and quenched between the faces by the learned potential PET-MAD, with every mass set to 25 u, under restraints that keep the channel whole, its back bonds free of anions, the anions apart and the film unpolarised. Then r²SCAN relaxed it for up to about eight steps at one k-point, with the channel's inner planes held, and lined up the two sides by the potentials at their atoms. The insulator's edges are medians over 6 cells of the glass alone, which PET-MAD quenched and r²SCAN relaxed. They are from PBE0 with 1/ε∞ of exact exchange, in one snapshot of PET-MAD's zero-point and 300 K vibrations. The channel's edges are HSE06's at r²SCAN's lattice, with the valence edge raised as spin–orbit coupling raises r²SCAN's. The code is our DFT code, but for the channel's lattice and spin–orbit shift and the glass's ε∞, which are VASP's.", "check_against_measurements": {"summary": "This method failed its check, against internal photoemission from one group on 12 channels and photoemission from seven groups on silicon. Between channels, a change in the insulator's conduction edge over the channel's valence edge was 0.68 eV off (root mean square), where 0.5 was allowed and predicting no change gives 0.70. A change of insulator was 0.69 eV off for electrons, against 0.64, and 0.87 for holes, against 0.92. Without silica, both were about twice as far off as predicting no change. Against internal photoemission, the conduction edges of insulators other than silica lay 0.5 eV too low on silicon, on average, and 0.5 eV too high on germanium. Barriers for holes were 0.7 eV too high on average, and Al₂O₃'s and HfO₂'s on silicon 0.9 to 2.3 eV too high. Nine of the alloy channels weren't compared, SiGe among them. The channel's gap, which the barrier for electrons subtracts, is unchecked, as are the density, the permittivity and the bonds.", "properties": {}}, "caveats": ["The potential feels no long-range field, and it sets where the ions near the interface end up, and so the interface's dipole. Melting eight pairs again in r²SCAN moved their mean barriers by up to 0.7 eV, and the standard errors leave that out.", "A stack has a gap if r²SCAN gives it over 0.3 eV at its one k-point. The others are averaged in, and the mean is unsound if they are the majority.", "By our own rule, a cell is partly crystallised if its cations' strongest Bragg peak is over half a perfect crystal's. Glassy ones have 0.15 to 0.4 of it, and some lie between.", "The hybrid's gaps of these glasses can miss those of real films by about 2 eV either way. Silica's is 9.9 eV against a measured 8.9 (Afanas'ev and Stesmans, 2000)."], "this_stack": {"electron_barrier_ev": 2.158, "hole_barrier_ev": 4.737, "r2scan_gap_at_one_k_point_ev": 1.939}, "mean_of_all_stacks": {"electron_barrier_ev": 2.762, "hole_barrier_ev": 4.133, "percent_with_a_gap": 100.0}, "partly_crystallised": false, "strongest_bragg_peak_of_the_cations": 0.213, "mean_atom_of_the_channel_faces": {"bonds_to_insulator_anions": 1.812, "bonds_to_insulator_cations": 0.125, "bonds_along_the_face": 0.0, "share_with_under_four_bonds": 0.188}, "largest_force_left_ev_angstrom": 0.073, "quench_ps": 13.8, "structure_from_learned_potential": {"lattice_angstrom": [[10.9, 0.0, 0.0], [0.0, 10.9, 0.0], [0.0, 0.0, 32.353]], "sites_fractional": [["Ga", 0.9807, 0.9953, 0.4119], ["Ga", 0.2961, 0.2705, 0.4254], ["Ga", 0.991, 0.4878, 0.416], ["Ga", 0.2548, 0.7444, 0.4166], ["Ga", 0.4919, 0.9481, 0.425], ["Ga", 0.7611, 0.3025, 0.4264], ["Ga", 0.5035, 0.491, 0.4052], ["Ga", 0.7328, 0.6784, 0.4318], ["P", 0.1396, 0.368, 0.3818], ["P", 0.3832, 0.1095, 0.3846], ["P", 0.1254, 0.8736, 0.3792], ["P", 0.3684, 0.6207, 0.3732], ["P", 0.6327, 0.3644, 0.3708], ["P", 0.8631, 0.139, 0.3812], ["P", 0.6373, 0.8505, 0.385], ["P", 0.8676, 0.618, 0.3773], ["Ga", 0.0025, 0.2504, 0.3387], ["Ga", 0.2532, 0.0034, 0.3376], ["Ga", 0.9942, 0.7458, 0.3372], ["Ga", 0.2432, 0.4922, 0.3349], ["Ga", 0.4966, 0.2376, 0.3369], ["Ga", 0.747, 0.9962, 0.3398], ["Ga", 0.5047, 0.7527, 0.337], ["Ga", 0.7495, 0.4999, 0.3336], ["P", 0.125, 0.125, 0.2948], ["P", 0.375, 0.375, 0.2948], ["P", 0.125, 0.625, 0.2948], ["P", 0.375, 0.875, 0.2948], ["P", 0.625, 0.125, 0.2948], ["P", 0.875, 0.375, 0.2948], ["P", 0.625, 0.625, 0.2948], ["P", 0.875, 0.875, 0.2948], ["Ga", 0.0, 0.0, 0.2527], ["Ga", 0.25, 0.25, 0.2527], ["Ga", 0.0, 0.5, 0.2527], ["Ga", 0.25, 0.75, 0.2527], ["Ga", 0.5, 0.0, 0.2527], ["Ga", 0.75, 0.25, 0.2527], ["Ga", 0.5, 0.5, 0.2527], ["Ga", 0.75, 0.75, 0.2527], ["P", 0.125, 0.375, 0.2106], ["P", 0.375, 0.125, 0.2106], ["P", 0.125, 0.875, 0.2106], ["P", 0.375, 0.625, 0.2106], ["P", 0.625, 0.375, 0.2106], ["P", 0.875, 0.125, 0.2106], ["P", 0.625, 0.875, 0.2106], ["P", 0.875, 0.625, 0.2106], ["Ga", 0.0, 0.25, 0.1685], ["Ga", 0.25, 0.0, 0.1685], ["Ga", 0.0, 0.75, 0.1685], ["Ga", 0.25, 0.5, 0.1685], ["Ga", 0.5, 0.25, 0.1685], ["Ga", 0.75, 0.0, 0.1685], ["Ga", 0.5, 0.75, 0.1685], ["Ga", 0.75, 0.5, 0.1685], ["P", 0.125, 0.125, 0.1263], ["P", 0.375, 0.375, 0.1263], ["P", 0.125, 0.625, 0.1263], ["P", 0.375, 0.875, 0.1263], ["P", 0.625, 0.125, 0.1263], ["P", 0.875, 0.375, 0.1263], ["P", 0.625, 0.625, 0.1263], ["P", 0.875, 0.875, 0.1263], ["Ga", 0.0052, 0.9943, 0.0853], ["Ga", 0.2491, 0.2556, 0.0837], ["Ga", 0.9978, 0.4997, 0.0804], ["Ga", 0.25, 0.7477, 0.0829], ["Ga", 0.5006, 0.0048, 0.0853], ["Ga", 0.7543, 0.246, 0.0843], ["Ga", 0.4993, 0.5046, 0.0847], ["Ga", 0.7482, 0.7449, 0.0814], ["P", 0.1359, 0.3895, 0.0372], ["P", 0.3708, 0.1244, 0.0434], ["P", 0.1161, 0.8648, 0.0418], ["P", 0.3912, 0.6391, 0.042], ["P", 0.611, 0.3631, 0.0439], ["P", 0.8898, 0.1267, 0.0439], ["P", 0.6299, 0.8874, 0.0454], ["P", 0.8695, 0.6178, 0.0316], ["Ga", 0.0602, 0.2068, 0.0093], ["Ga", 0.2483, 0.9908, 0.003], ["Ga", 0.9752, 0.7843, 0.9905], ["Ga", 0.2893, 0.5155, 0.9951], ["Ga", 0.4568, 0.2722, 1.0], ["Ga", 0.7704, 0.9914, 0.0032], ["Ga", 0.486, 0.8021, 0.9999], ["Ga", 0.746, 0.4564, 0.0002], ["O", 0.5011, 0.4525, 0.8767], ["O", 0.4671, 0.4972, 0.6105], ["O", 0.8367, 0.3035, 0.6578], ["O", 0.7835, 0.0136, 0.5945], ["O", 0.4789, 0.7383, 0.6072], ["O", 0.8998, 0.7272, 0.6865], ["Si", 0.9875, 0.5455, 0.5642], ["Si", 0.3672, 0.1399, 0.5687], ["Si", 0.9619, 0.2196, 0.6586], ["O", 0.355, 0.93, 0.8405], ["O", 0.1302, 0.7545, 0.6638], ["O", 0.1235, 0.1837, 0.8379], ["O", 0.5255, 0.9878, 0.4766], ["Si", 0.6932, 0.8951, 0.7432], ["O", 0.9155, 0.4539, 0.7905], ["O", 0.172, 0.6338, 0.8818], ["O", 0.5459, 0.3775, 0.5494], ["Si", 0.187, 0.7118, 0.9259], ["O", 0.4874, 0.2164, 0.8618], ["Hf", 0.6766, 0.2711, 0.683], ["O", 0.0531, 0.7313, 0.9445], ["O", 0.6689, 0.0975, 0.8112], ["Si", 0.6228, 0.1301, 0.7657], ["O", 0.4379, 0.5796, 0.4904], ["O", 0.2722, 0.2317, 0.7521], ["Si", 0.3565, 0.1167, 0.74], ["O", 0.7019, 0.5848, 0.6752], ["O", 0.5627, 0.6318, 0.8273], ["Si", 0.8158, 0.0813, 0.5511], ["O", 0.3001, 0.3982, 0.6937], ["O", 0.8432, 0.2262, 0.5548], ["O", 0.3778, 0.1119, 0.6896], ["O", 0.2623, 0.7658, 0.7902], ["O", 0.8666, 0.8954, 0.9724], ["O", 0.0066, 0.1028, 0.7684], ["O", 0.5088, 0.3835, 0.7982], ["Si", 0.7574, 0.7236, 0.673], ["O", 0.0907, 0.276, 0.6734], ["Si", 0.3815, 0.7119, 0.4882], ["O", 0.1479, 0.1068, 0.9779], ["O", 0.4006, 0.7798, 0.5312], ["O", 0.5969, 0.0041, 0.7403], ["Si", 0.8437, 0.5284, 0.8277], ["O", 0.078, 0.5674, 0.5245], ["Si", 0.1367, 0.626, 0.6393], ["O", 0.74, 0.783, 0.6277], ["Si", 0.0889, 0.6698, 0.4894], ["O", 0.6777, 0.8082, 0.7035], ["O", 0.1298, 0.9529, 0.8126], ["O", 0.9488, 0.5593, 0.8612], ["Si", 0.5787, 0.5597, 0.703], ["O", 0.5709, 0.9152, 0.5563], ["O", 0.7108, 0.0669, 0.5171], ["O", 0.4858, 0.1332, 0.5389], ["O", 0.0468, 0.8025, 0.5063], ["O", 0.2341, 0.6949, 0.4752], ["Si", 0.0058, 0.8265, 0.6736], ["O", 0.0383, 0.9212, 0.7103], ["O", 0.0732, 0.2302, 0.5319], ["Si", 0.4245, 0.1696, 0.9047], ["Si", 0.4692, 0.3622, 0.5918], ["O", 0.6948, 0.8847, 0.8878], ["Si", 0.0422, 0.4973, 0.7705], ["O", 0.4243, 0.0235, 0.9082], ["O", 0.6224, 0.5505, 0.4423], ["O", 0.2528, 0.0809, 0.5444], ["Si", 0.6774, 0.2212, 0.9436], ["O", 0.7268, 0.1756, 0.8992], ["O", 0.3679, 0.3853, 0.9745], ["Si", 0.8316, 0.8746, 0.6028], ["Si", 0.5707, 0.0236, 0.5214], ["O", 0.2752, 0.6207, 0.6229], ["Si", 0.4199, 0.622, 0.6314], ["Si", 0.2193, 0.632, 0.779], ["Si", 0.2046, 0.2792, 0.865], ["O", 0.659, 0.6394, 0.9002], ["O", 0.7921, 0.6444, 0.8018], ["O", 0.0395, 0.631, 0.6011], ["Hf", 0.3903, 0.3756, 0.7494], ["O", 0.6276, 0.684, 0.5445], ["O", 0.4838, 0.1851, 0.7575], ["Si", 0.1702, 0.1442, 0.5081], ["O", 0.3452, 0.2859, 0.5785], ["Si", 0.3711, 0.8947, 0.8897], ["Si", 0.0927, 0.5264, 0.8637], ["Si", 0.154, 0.3948, 0.6934], ["Si", 0.9949, 0.9385, 0.4963], ["O", 0.3199, 0.9877, 0.7612], ["Si", 0.5216, 0.7772, 0.5615], ["O", 0.8485, 0.576, 0.5496], ["O", 0.7283, 0.464, 0.8494], ["O", 0.6099, 0.109, 0.6657], ["O", 0.6909, 0.1174, 0.9774], ["Si", 0.6499, 0.6751, 0.7905], ["O", 0.0433, 0.6262, 0.4448], ["O", 0.5565, 0.4104, 0.7066], ["O", 0.2826, 0.218, 0.9025], ["O", 0.0888, 0.6308, 0.7524], ["O", 0.1387, 0.5279, 0.8128], ["O", 0.6009, 0.6092, 0.7489], ["Si", 0.0437, 0.0733, 0.8169], ["O", 0.9076, 0.9299, 0.4561], ["O", 0.0896, 0.3965, 0.7395], ["Hf", 0.5428, 0.4225, 0.4902], ["O", 0.5176, 0.2254, 0.9414], ["O", 0.9986, 0.1811, 0.6113], ["O", 0.8289, 0.9535, 0.7458], ["O", 0.9555, 0.8874, 0.6305], ["O", 0.7126, 0.219, 0.7393], ["O", 0.2441, 0.8408, 0.9075], ["O", 0.2727, 0.6275, 0.9538], ["O", 0.6543, 0.821, 0.7842], ["O", 0.8363, 0.8098, 0.5574], ["O", 0.4753, 0.7912, 0.892], ["O", 0.7871, 0.7108, 0.4836], ["O", 0.4021, 0.0704, 0.6118], ["Si", 0.6126, 0.7798, 0.9116], ["O", 0.1012, 0.5116, 0.6678], ["O", 0.7327, 0.357, 0.9544], ["Si", 0.2674, 0.9119, 0.8015], ["O", 0.939, 0.012, 0.5347], ["O", 0.8962, 0.3808, 0.4428], ["Si", 0.4559, 0.3513, 0.8428], ["O", 0.1076, 0.0306, 0.4812], ["O", 0.4204, 0.3808, 0.4414], ["O", 0.4645, 0.6248, 0.6793], ["O", 0.3235, 0.5424, 0.7634], ["O", 0.3647, 0.8959, 0.9791], ["O", 0.2479, 0.2226, 0.476], ["Si", 0.9812, 0.2619, 0.5695], ["Hf", 0.7509, 0.0384, 0.8619], ["O", 0.1133, 0.3887, 0.8803], ["O", 0.5138, 0.2771, 0.6326], ["O", 0.6548, 0.3014, 0.4688], ["O", 0.9212, 0.1112, 0.6901], ["Si", 0.6103, 0.5465, 0.8656], ["O", 0.6055, 0.7813, 0.9606], ["O", 0.4007, 0.8014, 0.4457], ["Si", 0.4708, 0.1333, 0.6508], ["Si", 0.7733, 0.6957, 0.5329], ["Si", 0.9499, 0.0267, 0.7302], ["O", 0.9225, 0.043, 0.8433], ["O", 0.9944, 0.4056, 0.5789], ["O", 0.3061, 0.3483, 0.8358]]}, "structure_after_r2scan": {"lattice_angstrom": [[10.9, 0.0, 0.0], [0.0, 10.9, 0.0], [0.0, 0.0, 32.353]], "sites_fractional": [["Ga", 0.9798, 0.9942, 0.4096], ["Ga", 0.2949, 0.2745, 0.4265], ["Ga", 0.9858, 0.4879, 0.418], ["Ga", 0.2564, 0.7472, 0.4152], ["Ga", 0.4867, 0.9559, 0.4247], ["Ga", 0.7612, 0.3, 0.428], ["Ga", 0.504, 0.4926, 0.406], ["Ga", 0.7273, 0.6862, 0.431], ["P", 0.1382, 0.3718, 0.3833], ["P", 0.3799, 0.1131, 0.3846], ["P", 0.1254, 0.8734, 0.3782], ["P", 0.3697, 0.6211, 0.3732], ["P", 0.633, 0.3643, 0.372], ["P", 0.8619, 0.1401, 0.3812], ["P", 0.6336, 0.8548, 0.3858], ["P", 0.8649, 0.618, 0.378], ["Ga", 0.0032, 0.2519, 0.3388], ["Ga", 0.2536, 0.0044, 0.337], ["Ga", 0.9928, 0.7438, 0.3369], ["Ga", 0.243, 0.4922, 0.3351], ["Ga", 0.4966, 0.2389, 0.3368], ["Ga", 0.7468, 0.9968, 0.3394], ["Ga", 0.5051, 0.7538, 0.3368], ["Ga", 0.7488, 0.4991, 0.3337], ["P", 0.125, 0.125, 0.2948], ["P", 0.375, 0.375, 0.2948], ["P", 0.125, 0.625, 0.2948], ["P", 0.375, 0.875, 0.2948], ["P", 0.625, 0.125, 0.2948], ["P", 0.875, 0.375, 0.2948], ["P", 0.625, 0.625, 0.2948], ["P", 0.875, 0.875, 0.2948], ["Ga", 0.0, 0.0, 0.2527], ["Ga", 0.25, 0.25, 0.2527], ["Ga", 0.0, 0.5, 0.2527], ["Ga", 0.25, 0.75, 0.2527], ["Ga", 0.5, 0.0, 0.2527], ["Ga", 0.75, 0.25, 0.2527], ["Ga", 0.5, 0.5, 0.2527], ["Ga", 0.75, 0.75, 0.2527], ["P", 0.125, 0.375, 0.2106], ["P", 0.375, 0.125, 0.2106], ["P", 0.125, 0.875, 0.2106], ["P", 0.375, 0.625, 0.2106], ["P", 0.625, 0.375, 0.2106], ["P", 0.875, 0.125, 0.2106], ["P", 0.625, 0.875, 0.2106], ["P", 0.875, 0.625, 0.2106], ["Ga", 0.0, 0.25, 0.1685], ["Ga", 0.25, 0.0, 0.1685], ["Ga", 0.0, 0.75, 0.1685], ["Ga", 0.25, 0.5, 0.1685], ["Ga", 0.5, 0.25, 0.1685], ["Ga", 0.75, 0.0, 0.1685], ["Ga", 0.5, 0.75, 0.1685], ["Ga", 0.75, 0.5, 0.1685], ["P", 0.125, 0.125, 0.1263], ["P", 0.375, 0.375, 0.1263], ["P", 0.125, 0.625, 0.1263], ["P", 0.375, 0.875, 0.1263], ["P", 0.625, 0.125, 0.1263], ["P", 0.875, 0.375, 0.1263], ["P", 0.625, 0.625, 0.1263], ["P", 0.875, 0.875, 0.1263], ["Ga", 0.0022, 0.9972, 0.0853], ["Ga", 0.2466, 0.2582, 0.0839], ["Ga", 0.9958, 0.5018, 0.0807], ["Ga", 0.2486, 0.7498, 0.0831], ["Ga", 0.4983, 0.0062, 0.0859], ["Ga", 0.7514, 0.2488, 0.0847], ["Ga", 0.4962, 0.5076, 0.0847], ["Ga", 0.7477, 0.7462, 0.0818], ["P", 0.1339, 0.3937, 0.0376], ["P", 0.3687, 0.1263, 0.0443], ["P", 0.1133, 0.8665, 0.0423], ["P", 0.3908, 0.6446, 0.0415], ["P", 0.6077, 0.3651, 0.0448], ["P", 0.8861, 0.1311, 0.0441], ["P", 0.629, 0.8901, 0.0463], ["P", 0.8662, 0.6199, 0.0322], ["Ga", 0.0561, 0.2121, 0.0101], ["Ga", 0.2442, 0.9948, 0.0041], ["Ga", 0.9703, 0.7867, 0.9921], ["Ga", 0.2843, 0.5214, 0.9958], ["Ga", 0.4529, 0.2759, 0.0019], ["Ga", 0.7649, 0.9979, 0.0036], ["Ga", 0.4853, 0.8103, 1.0], ["Ga", 0.7402, 0.4611, 0.001], ["O", 0.4929, 0.4703, 0.8764], ["O", 0.4606, 0.5158, 0.6116], ["O", 0.8358, 0.3258, 0.6597], ["O", 0.7766, 0.0246, 0.592], ["O", 0.4617, 0.7573, 0.6067], ["O", 0.8847, 0.7431, 0.6872], ["Si", 0.9761, 0.553, 0.5626], ["Si", 0.3733, 0.1583, 0.5688], ["Si", 0.953, 0.2314, 0.6581], ["O", 0.343, 0.9404, 0.8401], ["O", 0.1154, 0.7569, 0.6644], ["O", 0.118, 0.1985, 0.8358], ["O", 0.5036, 0.0054, 0.4766], ["Si", 0.6851, 0.9159, 0.7432], ["O", 0.904, 0.473, 0.7877], ["O", 0.1629, 0.6434, 0.8815], ["O", 0.5525, 0.3983, 0.5508], ["Si", 0.1803, 0.7178, 0.9261], ["O", 0.4752, 0.2342, 0.8617], ["Hf", 0.6721, 0.2997, 0.6827], ["O", 0.0475, 0.7353, 0.9458], ["O", 0.6628, 0.1224, 0.8109], ["Si", 0.6172, 0.1549, 0.7653], ["O", 0.4377, 0.5852, 0.4904], ["O", 0.2648, 0.2469, 0.7524], ["Si", 0.3517, 0.1342, 0.74], ["O", 0.6846, 0.6059, 0.6756], ["O", 0.5513, 0.6528, 0.827], ["Si", 0.8121, 0.0841, 0.5472], ["O", 0.2908, 0.4092, 0.6931], ["O", 0.8384, 0.2292, 0.5507], ["O", 0.3796, 0.1331, 0.6901], ["O", 0.2511, 0.7817, 0.788], ["O", 0.8645, 0.9008, 0.9747], ["O", 0.0005, 0.118, 0.7661], ["O", 0.4989, 0.4036, 0.7981], ["Si", 0.7431, 0.7436, 0.6729], ["O", 0.0843, 0.2774, 0.675], ["Si", 0.3769, 0.715, 0.487], ["O", 0.145, 0.1119, 0.9796], ["O", 0.39, 0.784, 0.5303], ["O", 0.5941, 0.0288, 0.74], ["Si", 0.8316, 0.5483, 0.8244], ["O", 0.0788, 0.5753, 0.5269], ["Si", 0.1212, 0.6316, 0.6379], ["O", 0.7268, 0.8033, 0.6279], ["Si", 0.0863, 0.6733, 0.4899], ["O", 0.6659, 0.8294, 0.7038], ["O", 0.1213, 0.9679, 0.8111], ["O", 0.9374, 0.5805, 0.8577], ["Si", 0.5592, 0.5826, 0.7024], ["O", 0.5551, 0.9295, 0.5555], ["O", 0.7074, 0.0622, 0.5136], ["O", 0.4934, 0.1532, 0.5397], ["O", 0.0483, 0.8066, 0.5077], ["O", 0.2302, 0.6927, 0.4736], ["Si", 0.9948, 0.8362, 0.6728], ["O", 0.0293, 0.9332, 0.7089], ["O", 0.0732, 0.2345, 0.5332], ["Si", 0.4112, 0.1859, 0.9043], ["Si", 0.4707, 0.383, 0.5915], ["O", 0.6892, 0.9006, 0.8859], ["Si", 0.032, 0.5129, 0.7679], ["O", 0.4032, 0.0399, 0.9081], ["O", 0.6248, 0.5514, 0.4437], ["O", 0.2586, 0.0948, 0.5468], ["Si", 0.6674, 0.2269, 0.9441], ["O", 0.7184, 0.1827, 0.8996], ["O", 0.3646, 0.39, 0.977], ["Si", 0.8232, 0.8864, 0.6017], ["Si", 0.5634, 0.0357, 0.5197], ["O", 0.2596, 0.6289, 0.621], ["Si", 0.4039, 0.6395, 0.63], ["Si", 0.2083, 0.6487, 0.7759], ["Si", 0.1938, 0.2968, 0.8633], ["O", 0.6505, 0.6562, 0.8994], ["O", 0.7769, 0.6622, 0.7985], ["O", 0.0185, 0.637, 0.6016], ["Hf", 0.3819, 0.3922, 0.7486], ["O", 0.6199, 0.6978, 0.5475], ["O", 0.4758, 0.2041, 0.7593], ["Si", 0.1736, 0.151, 0.5096], ["O", 0.3486, 0.3039, 0.5787], ["Si", 0.3593, 0.9077, 0.8895], ["Si", 0.0803, 0.543, 0.861], ["Si", 0.1449, 0.4014, 0.6923], ["Si", 0.0011, 0.9432, 0.4961], ["O", 0.3158, 0.0045, 0.761], ["Si", 0.5093, 0.7904, 0.5608], ["O", 0.8395, 0.5849, 0.546], ["O", 0.7184, 0.4834, 0.8474], ["O", 0.6118, 0.1345, 0.6675], ["O", 0.681, 0.1233, 0.9782], ["Si", 0.6339, 0.697, 0.7892], ["O", 0.0264, 0.6273, 0.4483], ["O", 0.5435, 0.433, 0.7074], ["O", 0.2702, 0.2391, 0.902], ["O", 0.0783, 0.6458, 0.7494], ["O", 0.1268, 0.5467, 0.8104], ["O", 0.5774, 0.6356, 0.7481], ["Si", 0.037, 0.0898, 0.8145], ["O", 0.9151, 0.935, 0.456], ["O", 0.0817, 0.4092, 0.7387], ["Hf", 0.5452, 0.4277, 0.4895], ["O", 0.5085, 0.2325, 0.9413], ["O", 0.9856, 0.1939, 0.6109], ["O", 0.8232, 0.9676, 0.7471], ["O", 0.9466, 0.8979, 0.6299], ["O", 0.7034, 0.2482, 0.7395], ["O", 0.2364, 0.8484, 0.9086], ["O", 0.2662, 0.632, 0.9538], ["O", 0.6417, 0.8437, 0.7844], ["O", 0.8311, 0.8154, 0.558], ["O", 0.4682, 0.8098, 0.8923], ["O", 0.7686, 0.73, 0.4835], ["O", 0.4076, 0.091, 0.6125], ["Si", 0.6067, 0.7975, 0.9105], ["O", 0.089, 0.5144, 0.6658], ["O", 0.7246, 0.3613, 0.9556], ["Si", 0.2589, 0.927, 0.8001], ["O", 0.9375, 0.0146, 0.5339], ["O", 0.896, 0.3778, 0.4454], ["Si", 0.446, 0.3698, 0.8424], ["O", 0.1173, 0.0327, 0.4846], ["O", 0.4209, 0.3828, 0.4427], ["O", 0.4443, 0.6454, 0.6786], ["O", 0.3136, 0.559, 0.7619], ["O", 0.3601, 0.8996, 0.9803], ["O", 0.2494, 0.2325, 0.4781], ["Si", 0.9727, 0.2688, 0.5675], ["Hf", 0.7453, 0.0539, 0.8599], ["O", 0.0964, 0.4036, 0.8769], ["O", 0.5149, 0.2998, 0.6334], ["O", 0.6552, 0.3014, 0.4708], ["O", 0.9061, 0.1225, 0.6889], ["Si", 0.6007, 0.565, 0.8644], ["O", 0.6041, 0.8026, 0.9595], ["O", 0.3976, 0.8061, 0.4457], ["Si", 0.4731, 0.1554, 0.6513], ["Si", 0.7627, 0.7072, 0.5322], ["Si", 0.9417, 0.0395, 0.7286], ["O", 0.9165, 0.062, 0.8417], ["O", 0.9793, 0.4128, 0.5772], ["O", 0.2962, 0.3691, 0.8356]]}, "definitions": "The barrier for holes is the channel's valence edge less the insulator's, and that for electrons is the insulator's conduction edge less the channel's. By our own rule, the glass's valence edge passes over one filled level for every 20 anions, which in oxides usually puts it 0.2 to 0.7 eV under the highest, and with nitrogen can put it further. Its conduction edge passes over up to as many empty levels that are spread over fewer than ten atoms.", "run_times": ["r²SCAN and HSE06 on the channel's crystal in our DFT code (8 atoms): 15 s on 16 vCPUs (AMD EPYC).", "melt, quench and vibrations of the glass with PET-MAD, 6 runs (114 atoms): 2,569 to 2,647 s each on 4 vCPUs (AMD EPYC).", "r²SCAN relaxation of the glass in our DFT code, 6 runs (114 atoms): 123 to 323 s each on 16 vCPUs (AMD EPYC, Intel Xeon).", "levels of the glass in our DFT code, once with HSE06 and twice with dielectric-dependent PBE0, 6 runs (114 atoms): 223 to 369 s each on 16 vCPUs (AMD EPYC, Intel Xeon).", "melt and quench of the insulator on the channel with PET-MAD, 10 runs (232 atoms): 702 to 1,213 s each on 16 vCPUs (Intel Xeon).", "r²SCAN relaxation of the stack in our DFT code, 10 runs (232 atoms): 145 to 321 s each on 16 vCPUs (AMD EPYC, Intel Xeon)."]}